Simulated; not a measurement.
{"formula": "PuS", "space_group": "R-3m", "property": "Bader charges", "method": {"name": "r²SCAN, with Bader's analysis of the density", "program": "our DFT code", "known_error": "In our tests on over 100 crystals, our DFT code's and VASP's mean charges of an element differed by 0.01 e in the median, and by about 0.3 e at most, in perchlorates, where our DFT code's match a calculation with all the electrons."}, "notes": ["A Bader charge is not an oxidation state: in a salt it's usually smaller, and in an alloy it also counts how the atoms share the space.", "Our own script averages the atoms' charges, and gives any maximum of the density on a bond between two like atoms of a non-metal or metalloid to those atoms.", "Electrons between the atoms, as in an electride, count as an atom's unless the density has a maximum there.", "The values leave out spin–orbit coupling.", "The remaining notes are on the crystal's structure and ground state.", "A partly filled 5f shell has several states in r²SCAN, and a calculation can end in one that is up to 0.1 eV per atom above the lowest, with another gap and another ranking of the magnetic orders. In our tests, r²SCAN's volumes for metals with moments on plutonium ran from 6% too small to 10% too large. An order of the 5f electrons can distort a crystal far more here than it really does: in our tests it strained a cubic one by 3.5%.", "The ground state's moments on plutonium are the spins alone, without the orbital moments that spin–orbit coupling brings. The real moments on plutonium, and their order, may be quite different, and in many such metals they vanish.", "DFT can miss strong correlation in the 5f bands of plutonium, so the real states at the Fermi level may be quite different.", "r²SCAN can give a metal moments that are too large, or that the real one lacks, and can choose the wrong order."], "structure": {"cell": {"a": 3.88, "c": 10.205}, "sites": [["Pu", "3a", 0, 0, 0], ["S", "3b", 0, 0, 0.5]], "relaxed_in": "r²SCAN", "starting_structure": "a measured one from the Crystallography Open Database"}, "values": {"mean_charges_e": {"Pu": 1.47, "S": -1.47}, "mean_basin_volumes_Å3": {"Pu": 20.8, "S": 23.5}}, "ground_state": {"method": "r²SCAN", "program": "our DFT code", "energy_above_hull_meV_per_atom": 0, "magnetic_order": "antiferromagnetic"}, "notes_on_the_results": {"notes": ["The remaining notes are on the crystal's structure and ground state.", "The crystal's relaxation began in space group Fm-3m with 2 atoms in the primitive cell, and didn't keep that symmetry.", "Spin–orbit coupling takes the ground state's density of states at the Fermi level from 0.45 to 0.00 per eV per atom."]}, "run_times": {"this_property": ["Our DFT code, r²SCAN single point with Bader charges (4 atoms, 2,916 k-points, spin-polarised): 22 s on 16 vCPUs (AMD EPYC)."]}}